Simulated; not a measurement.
{"formula": "Ba2SrLaSe4", "space_group": "P2/m", "property": "optical response and colour of a metal", "method": {"name": "r²SCAN+rVV10", "program": "dft", "known_error": "In our tests on 21 metals, its reflectance near 633 nm missed the measured one by 4 percentage points in the median, but by 19 to 28 in copper, TiN and AuAl₂, and in an earlier test by 38 in VN."}, "notes": ["The spectrum is that of independent particles, without local fields or spin–orbit coupling. The free electrons' damping isn't calculated, but taken as 0.1 eV. The transitions between bands are smeared by 0.1 eV, and their lifetimes, which would smooth peaks and dips, are left out.", "A reflectance is a flat surface's at normal incidence, and the colour is that of its mirror reflection in daylight. They and ε are means over polarisations. The film is free-standing and has that mean ε, and the sunlight is AM1.5G. The sphere is far smaller than the wavelength, and a value for a range is a mean over photon energy. The dip is the lowest clear local minimum from 390 to 750 nm, and its place is only rough.", "r²SCAN+rVV10 misplaces the f levels of La, so the transitions from or to them are unreliable.", "The lowest plasmon is taken as the first energy at which ε₁ rises through zero with an ε₂ under 2, or under 5 if that zero is sharp. The strongest peak of energy loss can lie far higher."], "structure": {"cell": {"a": 7.751, "b": 4.47, "c": 7.855, "beta": 109.19}, "sites": [["Ba", "1a", 0, 0, 0], ["Ba", "1e", 0.5, 0.5, 0], ["Sr", "1f", 0, 0.5, 0.5], ["La", "1g", 0.5, 0, 0.5], ["Se", "2m", 0.2488, 0, 0.7308], ["Se", "2n", 0.2607, 0.5, 0.2708]], "relaxed_in": "r²SCAN+rVV10", "starting_structure": "a calculated one from the Alexandria database"}, "values": {"unscreened_plasma_energy_of_free_electrons_eV": 2.99, "least_unscreened_plasma_energy_over_polarisations_eV": 2.82, "polarisation_of_plasmon_and_onset": "none, as they are those of the mean ε", "lowest_plasmon_eV": 1.25, "interband_onset_eV": 0.69, "width_of_clear_window_above_plasmon_eV": 0.15, "reflectance_percent": {"450 nm": 15, "550 nm": 10, "633 nm": 7, "650 nm": 7}, "permittivity_at_633_nm": {"ε1": 2.9, "ε2": 0.5}, "dip_in_reflectance": {"wavelength_nm": 720, "reflectance_percent": 5}, "interband_ε2": {"0.5 eV": 0.12, "0.75 eV": 1.5, "1 eV": 0.6, "1.25 eV": 0.62, "1.5 eV": 1.1, "2 eV": 0.35, "3 eV": 0.15, "5 eV": 5.5}, "colour_CIELAB": {"L*": 38, "a*": -2, "b*": -13, "C*": 13}, "sunlight_absorbed_by_an_opaque_piece_percent": 74, "daylight_through_a_10_nm_film_percent": 94, "width_of_hyperbolic_range_eV": 0.0, "absorption_of_a_small_sphere_in_water_um2_per_um3": {"400 to 700 nm": 1.4, "700 to 1350 nm": 20}, "mean_interband_ε2_from_800_to_2500_nm": 0.79}, "ground_state": {"method": "r²SCAN+rVV10", "program": "dft", "energy_above_hull_meV_per_atom": 26, "magnetic_order": "none"}, "notes_on_the_results": {"notes": ["The free electrons' plasma energy is 2.99 eV (3.1 at 54° from c, 3.1 along b and 2.8 at 35° from a). With the transitions between bands, the lowest plasmon lies at 1.25 eV, where the mean ε₁ rises through zero and ε₂, with the free electrons' part, is 1.1.", "Up to 8 eV, the mean ε₂ of the transitions between bands has local peaks of 1.5 at 0.8 eV, 1.1 at 1.5 eV and 7.5 at 6.0 eV. It first reaches 1 at 0.69 eV. It stays under 1 from the plasmon up to 1.40 eV, which is a clear window of 0.15 eV.", "At 633 nm, depending on the polarisation, the reflectance runs from 6 to 8%, a contrast of 2 points.", "Between 0.5 and 5 eV, a small sphere of it in water absorbs with its most prominent peak at 1.02 eV, where its cross-section for each volume is 82 μm² per μm³ and ε is −3.4 + 1.1i for the polarisation that absorbs most. The sphere's plasmon needs ε₁ near −3.5 and a small ε₂.", "From 7.12 eV to 7.66 eV, ε₁ is negative for one polarisation and positive for another. But to count as hyperbolic it has to be larger in size than ε₂ in both, and no such range is 0.05 eV wide. Within that stretch it comes nearest at 7.40 eV, where ε is −0.66 + 6.8i at 53° from c and 0.45 + 5.8i at 34° from a."]}, "run_times": {"this_property": ["r²SCAN+rVV10 single point with independent-particle optics (8 atoms, 240 k-points, 120-point k-mesh for the optics, 150 bands, k·p interpolation between the k-points): 41 s on 16 vCPUs (AMD EPYC)."]}}